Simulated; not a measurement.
{"series": "H that leaves one passivated site, to end in a nearby bond (at H104, a dangling bond on Si, backed by two Si and one Ge) in a stack of HfO₂/SiO₂ on Si₀.₅Ge₀.₅(001), by the charge", "what_changes": "the charge", "about": "These values are gathered from the members' own records, and the series may have further members that aren't given here. A pair of members is compared in the methods that have both. The methods disagree on it if two put it in opposite orders, each by more than any stated margin, and it's otherwise too close to tell if one is within that margin. Signs are counted likewise. A percentage is null where the mean size is within the margin. Agreement between methods doesn't show that they're right.", "quantities": [{"quantity": "the barrier from the start, in eV", "methods_and_checks": [{"for": ["no added charge"], "about": "Plane-wave PAW DFT, with waves that fade out about a cutoff of 510 eV and end at 561, the one k-point (¼, ¼, ¼) and 0.01 eV of Gaussian smearing. A learned potential proposed each route, and r²SCAN and HSE06 each relaxed its ends and its elastic band, unless a member's note says otherwise. The other hybrids are single points on HSE06's path, and the other functionals on r²SCAN's. Each member has its own lowest route, so the partner atoms can differ, as well as what the series changes. A route has a start and an end. Each is this route's own local minimum, with the reactants or the products side by side, and their lowest form can lie well under it. Against 10 measured activation energies of H₂'s reaction with dangling bonds and of the H's loss, with zero-point terms, HSE06 was 0.35 eV off on average (16% of their size). That missed our marks, but beat predicting no change between like cases. The others' mean misses were: HISS 0.36 eV (17%), r²SCAN 0.39 eV (18%). At the Si and Ge of a channel, its barriers counted from H₂ in the gas were on average 0.33 eV too low (21%), and its energies to free an H atom 0.48 eV too high (18%). Some of the measured barriers count from H₂ dissolved in the oxide, which could move that first error by 0.1 eV (6%) either way. Those are all in Si, SiGe, SiC or SiO₂, and no other material's, passivant's or step's energy was checked."}, {"for": ["+1"], "about": "Plane-wave PAW DFT, with waves that fade out about a cutoff of 510 eV and end at 561, the one k-point (¼, ¼, ¼) and 0.01 eV of Gaussian smearing. A learned potential proposed each route, and r²SCAN and HSE06 each relaxed its ends and its elastic band, unless a member's note says otherwise. The other hybrids are single points on HSE06's path, and the other functionals on r²SCAN's. Each member has its own lowest route, so the partner atoms can differ, as well as what the series changes. A route has a start and an end. Each is this route's own local minimum, with the reactants or the products side by side, and their lowest form can lie well under it. Against 10 measured activation energies of H₂'s reaction with dangling bonds and of the H's loss, with zero-point terms, HSE06 was 0.35 eV off on average (16% of their size). That missed our marks, but beat predicting no change between like cases. The others' mean misses were: HISS 0.36 eV (17%), r²SCAN 0.39 eV (18%). At the Si and Ge of a channel, its barriers counted from H₂ in the gas were on average 0.33 eV too low (21%), and its energies to free an H atom 0.48 eV too high (18%). Some of the measured barriers count from H₂ dissolved in the oxide, which could move that first error by 0.1 eV (6%) either way. Those are all in Si, SiGe, SiC or SiO₂, and no other material's, passivant's or step's energy was checked. For HfO₂/SiO₂ on Si₀.₅Ge₀.₅(001), the HSE06 barrier for holes from amorphous HfO₂ into amorphous SiO₂, as a mean over its interfaces, is 0.54 eV (53%) under the median of 2 laboratories' measurements. For HfO₂/SiO₂ on Si₀.₅Ge₀.₅(001), the HSE06 barrier for electrons from Si₀.₅Ge₀.₅ into amorphous SiO₂, as a mean over its interfaces, is 0.75 eV (24%) under one laboratory's measurement. "}], "members": [{"member": "no added charge", "note": "It breaks Si82–Si90 and Si93–H290. It forms Si82–H290 and Si90–H290. In r²SCAN another route's end, with the products placed otherwise, lies 0.54 eV under this one's, so the barrier from there is that much higher.", "HSE06": 2.53, "HISS": 2.81, "r²SCAN": 2.44, "RPBE": 2.29}, {"member": "+1", "note": "It breaks Si82–Si90 and Si93–H290. It forms Si82–H290 and Si90–H290. The hybrids' values are single points on r²SCAN's path. In r²SCAN another route's end, with the products placed otherwise, lies 0.51 eV under this one's, so the barrier from there is that much higher. In HSE06, HISS and r²SCAN throughout the step a carrier stays in the stack's own bands, or on atoms further from the site, so the reacting atoms have another charge than the cell's, and the energies have no correction.", "HSE06": 2.54, "HISS": 2.79, "r²SCAN": 2.45}], "agreement": {"margin": 0.05, "all methods": {"on_each_member's_sign": {"agree": 2, "disagree": 0}, "on_each_pair's_order": {"agree": 0, "disagree": 0, "too_close_to_tell": 1}}, "HISS against HSE06": {"on_each_member's_sign": {"agree": 2, "disagree": 0}, "on_each_pair's_order": {"agree": 0, "disagree": 0, "too_close_to_tell": 1}, "mean_difference": 0.265, "mean_absolute_difference_as_percent_of_the_mean_size": 10.5, "mean_absolute_difference_in_changes_between_members_as_percent_of_their_mean_size": null}, "r²SCAN against HSE06": {"on_each_member's_sign": {"agree": 2, "disagree": 0}, "on_each_pair's_order": {"agree": 0, "disagree": 0, "too_close_to_tell": 1}, "mean_difference": -0.09, "mean_absolute_difference_as_percent_of_the_mean_size": 3.6, "mean_absolute_difference_in_changes_between_members_as_percent_of_their_mean_size": null}}}, {"quantity": "the reverse barrier, in eV", "methods_and_checks": [{"for": ["no added charge"], "about": "Plane-wave PAW DFT, with waves that fade out about a cutoff of 510 eV and end at 561, the one k-point (¼, ¼, ¼) and 0.01 eV of Gaussian smearing. A learned potential proposed each route, and r²SCAN and HSE06 each relaxed its ends and its elastic band, unless a member's note says otherwise. The other hybrids are single points on HSE06's path, and the other functionals on r²SCAN's. Each member has its own lowest route, so the partner atoms can differ, as well as what the series changes. A route has a start and an end. Each is this route's own local minimum, with the reactants or the products side by side, and their lowest form can lie well under it. Against 10 measured activation energies of H₂'s reaction with dangling bonds and of the H's loss, with zero-point terms, HSE06 was 0.35 eV off on average (16% of their size). That missed our marks, but beat predicting no change between like cases. The others' mean misses were: HISS 0.36 eV (17%), r²SCAN 0.39 eV (18%). At the Si and Ge of a channel, its barriers counted from H₂ in the gas were on average 0.33 eV too low (21%), and its energies to free an H atom 0.48 eV too high (18%). Some of the measured barriers count from H₂ dissolved in the oxide, which could move that first error by 0.1 eV (6%) either way. Those are all in Si, SiGe, SiC or SiO₂, and no other material's, passivant's or step's energy was checked."}, {"for": ["+1"], "about": "Plane-wave PAW DFT, with waves that fade out about a cutoff of 510 eV and end at 561, the one k-point (¼, ¼, ¼) and 0.01 eV of Gaussian smearing. A learned potential proposed each route, and r²SCAN and HSE06 each relaxed its ends and its elastic band, unless a member's note says otherwise. The other hybrids are single points on HSE06's path, and the other functionals on r²SCAN's. Each member has its own lowest route, so the partner atoms can differ, as well as what the series changes. A route has a start and an end. Each is this route's own local minimum, with the reactants or the products side by side, and their lowest form can lie well under it. Against 10 measured activation energies of H₂'s reaction with dangling bonds and of the H's loss, with zero-point terms, HSE06 was 0.35 eV off on average (16% of their size). That missed our marks, but beat predicting no change between like cases. The others' mean misses were: HISS 0.36 eV (17%), r²SCAN 0.39 eV (18%). At the Si and Ge of a channel, its barriers counted from H₂ in the gas were on average 0.33 eV too low (21%), and its energies to free an H atom 0.48 eV too high (18%). Some of the measured barriers count from H₂ dissolved in the oxide, which could move that first error by 0.1 eV (6%) either way. Those are all in Si, SiGe, SiC or SiO₂, and no other material's, passivant's or step's energy was checked. For HfO₂/SiO₂ on Si₀.₅Ge₀.₅(001), the HSE06 barrier for holes from amorphous HfO₂ into amorphous SiO₂, as a mean over its interfaces, is 0.54 eV (53%) under the median of 2 laboratories' measurements. For HfO₂/SiO₂ on Si₀.₅Ge₀.₅(001), the HSE06 barrier for electrons from Si₀.₅Ge₀.₅ into amorphous SiO₂, as a mean over its interfaces, is 0.75 eV (24%) under one laboratory's measurement. "}], "members": [{"member": "no added charge", "note": "It breaks Si82–Si90 and Si93–H290. It forms Si82–H290 and Si90–H290. In r²SCAN another route's end, with the products placed otherwise, lies 0.54 eV under this one's, so the barrier from there is that much higher.", "HSE06": 0.67, "HISS": 0.78, "r²SCAN": 0.63, "RPBE": 0.49}, {"member": "+1", "note": "It breaks Si82–Si90 and Si93–H290. It forms Si82–H290 and Si90–H290. The hybrids' values are single points on r²SCAN's path. In r²SCAN another route's end, with the products placed otherwise, lies 0.51 eV under this one's, so the barrier from there is that much higher. In HSE06, HISS and r²SCAN throughout the step a carrier stays in the stack's own bands, or on atoms further from the site, so the reacting atoms have another charge than the cell's, and the energies have no correction.", "HSE06": 0.64, "HISS": 0.74, "r²SCAN": 0.62}], "agreement": {"margin": 0.05, "all methods": {"on_each_member's_sign": {"agree": 2, "disagree": 0}, "on_each_pair's_order": {"agree": 0, "disagree": 0, "too_close_to_tell": 1}}, "HISS against HSE06": {"on_each_member's_sign": {"agree": 2, "disagree": 0}, "on_each_pair's_order": {"agree": 0, "disagree": 0, "too_close_to_tell": 1}, "mean_difference": 0.105, "mean_absolute_difference_as_percent_of_the_mean_size": 16.0, "mean_absolute_difference_in_changes_between_members_as_percent_of_their_mean_size": null}, "r²SCAN against HSE06": {"on_each_member's_sign": {"agree": 2, "disagree": 0}, "on_each_pair's_order": {"agree": 0, "disagree": 0, "too_close_to_tell": 1}, "mean_difference": -0.03, "mean_absolute_difference_as_percent_of_the_mean_size": 4.6, "mean_absolute_difference_in_changes_between_members_as_percent_of_their_mean_size": null}}}, {"quantity": "the reaction energy, in eV", "methods_and_checks": [{"for": ["no added charge"], "about": "Plane-wave PAW DFT, with waves that fade out about a cutoff of 510 eV and end at 561, the one k-point (¼, ¼, ¼) and 0.01 eV of Gaussian smearing. A learned potential proposed each route, and r²SCAN and HSE06 each relaxed its ends and its elastic band, unless a member's note says otherwise. The other hybrids are single points on HSE06's path, and the other functionals on r²SCAN's. Each member has its own lowest route, so the partner atoms can differ, as well as what the series changes. A route has a start and an end. Each is this route's own local minimum, with the reactants or the products side by side, and their lowest form can lie well under it. Against 10 measured activation energies of H₂'s reaction with dangling bonds and of the H's loss, with zero-point terms, HSE06 was 0.35 eV off on average (16% of their size). That missed our marks, but beat predicting no change between like cases. The others' mean misses were: HISS 0.36 eV (17%), r²SCAN 0.39 eV (18%). At the Si and Ge of a channel, its barriers counted from H₂ in the gas were on average 0.33 eV too low (21%), and its energies to free an H atom 0.48 eV too high (18%). Some of the measured barriers count from H₂ dissolved in the oxide, which could move that first error by 0.1 eV (6%) either way. Those are all in Si, SiGe, SiC or SiO₂, and no other material's, passivant's or step's energy was checked."}, {"for": ["+1"], "about": "Plane-wave PAW DFT, with waves that fade out about a cutoff of 510 eV and end at 561, the one k-point (¼, ¼, ¼) and 0.01 eV of Gaussian smearing. A learned potential proposed each route, and r²SCAN and HSE06 each relaxed its ends and its elastic band, unless a member's note says otherwise. The other hybrids are single points on HSE06's path, and the other functionals on r²SCAN's. Each member has its own lowest route, so the partner atoms can differ, as well as what the series changes. A route has a start and an end. Each is this route's own local minimum, with the reactants or the products side by side, and their lowest form can lie well under it. Against 10 measured activation energies of H₂'s reaction with dangling bonds and of the H's loss, with zero-point terms, HSE06 was 0.35 eV off on average (16% of their size). That missed our marks, but beat predicting no change between like cases. The others' mean misses were: HISS 0.36 eV (17%), r²SCAN 0.39 eV (18%). At the Si and Ge of a channel, its barriers counted from H₂ in the gas were on average 0.33 eV too low (21%), and its energies to free an H atom 0.48 eV too high (18%). Some of the measured barriers count from H₂ dissolved in the oxide, which could move that first error by 0.1 eV (6%) either way. Those are all in Si, SiGe, SiC or SiO₂, and no other material's, passivant's or step's energy was checked. For HfO₂/SiO₂ on Si₀.₅Ge₀.₅(001), the HSE06 barrier for holes from amorphous HfO₂ into amorphous SiO₂, as a mean over its interfaces, is 0.54 eV (53%) under the median of 2 laboratories' measurements. For HfO₂/SiO₂ on Si₀.₅Ge₀.₅(001), the HSE06 barrier for electrons from Si₀.₅Ge₀.₅ into amorphous SiO₂, as a mean over its interfaces, is 0.75 eV (24%) under one laboratory's measurement. "}], "members": [{"member": "no added charge", "note": "It breaks Si82–Si90 and Si93–H290. It forms Si82–H290 and Si90–H290. In r²SCAN another route's end, with the products placed otherwise, lies 0.54 eV under this one's, so the barrier from there is that much higher.", "HSE06": 1.87, "HISS": 2.03, "r²SCAN": 1.8, "RPBE": 1.8}, {"member": "+1", "note": "It breaks Si82–Si90 and Si93–H290. It forms Si82–H290 and Si90–H290. The hybrids' values are single points on r²SCAN's path. In r²SCAN another route's end, with the products placed otherwise, lies 0.51 eV under this one's, so the barrier from there is that much higher. In HSE06, HISS and r²SCAN throughout the step a carrier stays in the stack's own bands, or on atoms further from the site, so the reacting atoms have another charge than the cell's, and the energies have no correction.", "HSE06": 1.9, "HISS": 2.05, "r²SCAN": 1.83}], "agreement": {"margin": 0.05, "all methods": {"on_each_member's_sign": {"agree": 2, "disagree": 0}, "on_each_pair's_order": {"agree": 0, "disagree": 0, "too_close_to_tell": 1}}, "HISS against HSE06": {"on_each_member's_sign": {"agree": 2, "disagree": 0}, "on_each_pair's_order": {"agree": 0, "disagree": 0, "too_close_to_tell": 1}, "mean_difference": 0.155, "mean_absolute_difference_as_percent_of_the_mean_size": 8.2, "mean_absolute_difference_in_changes_between_members_as_percent_of_their_mean_size": null}, "r²SCAN against HSE06": {"on_each_member's_sign": {"agree": 2, "disagree": 0}, "on_each_pair's_order": {"agree": 0, "disagree": 0, "too_close_to_tell": 1}, "mean_difference": -0.07, "mean_absolute_difference_as_percent_of_the_mean_size": 3.7, "mean_absolute_difference_in_changes_between_members_as_percent_of_their_mean_size": null}}}]}